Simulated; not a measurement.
{"formula": "MgNb4VO12", "space_group": "P1", "property": "band gap and magnetic moments under pressure", "method": {"name": "r²SCAN+U (U = 1 eV on V), from cells of slightly less and more volume with the shape and atoms relaxed, at 0 K", "program": "dft", "known_error": "In our tests of r²SCAN on nine mostly stiff crystals without moments, the gap's dE/d ln V was on average 1.0 eV from the measured one and its dE/dP 7 meV per GPa, though a soft crystal's error per GPa can be many times that, and those tests say nothing of a magnet's slopes."}, "notes": ["The remaining notes are on the crystal's structure and ground state.", "In our tests on oxides, the gap in r²SCAN with a U missed measured ones by 0.5 eV on average, and was about as often too wide as too narrow.", "r²SCAN+U can choose the wrong magnetic order, or give one to a crystal that really has none."], "caution": "Some of these results are doubtful; see the notes after them.", "values": {"gap_slope_with_pressure_meV_per_GPa": null, "gap_slope_with_log_volume_eV": null, "least_direct_gap_slope_with_log_volume_eV": null, "log_moment_slope_with_log_volume": 0.23, "hydrostatic_bulk_modulus_GPa": 115}, "structure": {"cell": {"a": 5.203, "b": 5.625, "c": 7.553, "alpha": 84.74, "beta": 89.67, "gamma": 90.06}, "sites": [["Mg", "1a", 0.0003, 0.001, 0.0002], ["Nb", "1a", 0.0161, 0.5712, 0.2968], ["Nb", "1a", 0.4916, 0.0929, 0.7801], ["Nb", "1a", 0.5098, 0.0942, 0.2811], ["Nb", "1a", 0.9879, 0.5695, 0.7992], ["V", "1a", 0.997, 0.993, 0.4924], ["O", "1a", 0.1013, 0.6374, 0.5546], ["O", "1a", 0.1804, 0.2953, 0.8732], ["O", "1a", 0.1793, 0.9404, 0.2443], ["O", "1a", 0.2879, 0.8354, 0.864], ["O", "1a", 0.3136, 0.419, 0.2521], ["O", "1a", 0.3647, 0.1152, 0.5485], ["O", "1a", 0.6379, 0.1095, 0.0495], ["O", "1a", 0.6882, 0.4198, 0.7564], ["O", "1a", 0.7031, 0.827, 0.3657], ["O", "1a", 0.8154, 0.9354, 0.7471], ["O", "1a", 0.815, 0.2977, 0.3666], ["O", "1a", 0.906, 0.6419, 0.0547]], "relaxed_in": "r²SCAN+U (U = 1 eV on V)", "starting_structure": "a calculated one from the Materials Project"}, "ground_state": {"method": "r²SCAN+U", "program": "dft", "energy_above_hull_meV_per_atom": 76, "band_gap_eV": 1.08, "magnetic_order": "antiferromagnetic"}, "notes_on_the_results": {"notes": ["With 2% less and more volume (steps of 0.02 in ln V), and the shape and atoms relaxed, in the same magnetic order, the pressure changes by +2.42 and −2.20 GPa, which is a bulk modulus of 115 GPa. Each 1% of volume changes a by 0.38%, b by 0.36% and c by 0.25%, and the angles too.", "The r²SCAN+U gap changes by 0 meV when squeezed and by +9 meV when stretched. Those make no single slope, as the top of the valence bands moves to another k-point when squeezed. The squeezed side alone gives a dE/d ln V of 0.01 eV and the stretched side 0.45, and neither counts as a result.", "The least direct gap is given no slope, since the cell folds the bands of a smaller one.", "The integral of the spin density's size, which is 0.17 μB per atom, changes by −0.47% when squeezed and by +0.46% when stretched, so d ln m/d ln V is 0.23.", "The remaining notes are on the crystal's structure and ground state.", "Another structure of this formula, one from the Materials Project in space group P1 too but with its atoms arranged differently, lies 11 meV per atom below the crystal."]}, "run_times": {"this_property": ["r²SCAN+U relaxation in a fixed cell, 9 runs (36 atoms, 100 k-points, spin-polarised): from 5.9 min (4 steps) to 19 min (6 steps) on 16 vCPUs (Intel Xeon), summing to 91 min.", "r²SCAN+U single point with band energies, 3 runs (36 atoms, 100 k-points, bands at 54 k-points, spin-polarised): 2.4 to 3.2 min each on 16 vCPUs (Intel Xeon), summing to 8.6 min.", "Together these used 26 vCPU-hours."]}}